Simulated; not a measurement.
{"molecule": "TeCl(NH2)", "what": "The cross section and rate for the ionisation of amidochlorotellurium by electrons, with its polarisability, in the gas", "formula": "H2ClNTe", "ligands": {"NH2": "amido"}, "about": "Each species is calculated as one molecule in vacuum, in its lowest form found. Molecules are chosen to fill series, and some have never been made.", "series": ["The ions of MCl(NH2), in the gas", "The ions of Te(NH2)X, in the gas", "The ions of TeClX, in the gas", "The ions of TeCl₂₋ₙ(NH2)ₙ, in the gas"], "method": {"structure": "The lowest form found of the neutral, a singlet, from starts that the learned potential OrbMol-v2 proposed. It was relaxed in ωB97X-D3(BJ), in PySCF.", "cross_section": "The binary-encounter-Bethe (BEB) model of Kim and Rudd (Phys. Rev. A 50, 3954), a formula with no fitted constant, on the binding and kinetic energies of Hartree–Fock orbitals from PySCF 2.15.1. Those are in def2-TZVP. The level with the largest share (93%) of the orbital that ωB97X-D3(BJ)'s ion lacks is moved to ωB97M-V's vertical ionisation energy, as is any that lies above that, and the others keep Hartree–Fock's energies, which are often too deep. The rates depend strongly on those levels, so they're rougher than the peak. It's the total over all the ions that a collision gives, but leaves out excitation followed by autoionisation. Orbitals of like energies are listed together. Atoms beyond Ne have that basis uncontracted, and SBKJC core potentials, after Huo and Kim (Chem. Phys. Lett. 319, 576). Ionisation from those cores is left out.", "on_G₀W₀'s_levels": "The same sum, on ωB97X-D3(BJ)'s orbitals in that basis, with their binding energies from PySCF's G₀W₀ (density-fitted, by analytic continuation), and with no level moved. Each estimates a band of the photoelectron spectrum, without spin–orbit coupling, though beyond about 20 eV a real band often breaks up into satellites. Levels that DFT puts deeper than 40 eV only keep DFT's energies, and are marked so. A level's make-up is Löwdin's, in the free atoms' orbitals.", "dipole_and_polarisability": "ωB97M-V without its VV10 term, in PySCF, with all electrons in x2c-TZVPPall and diffuse functions. The polarisability is the electronic part alone, from the dipole in small static fields."}, "checks_against_measurements": ["On 13 measured peak cross sections of main-group molecules (etchants, CO2 and halides of Si, Ga, Ge and Sn), BEB on Hartree–Fock's levels is off by a mean of 1.54 Å² (20.6%), and it misses the limits that were set beforehand (20% in values, 50% in their differences, and 85% of those with the right sign). Its mean signed error is -9.8%, and its largest is 3.71 Å². Its differences between related molecules are 38% off, and 10 of the 11 that are clearly not zero have the right sign. On those 13, BEB on G₀W₀'s levels is off by 22.7%, and misses the limits too. On 7 more (alcohols, oxides of nitrogen and C2H2), which are too few to judge, the two are off by 12.5% and 20.6%, or 16.1% and 19.5% with a rough value for SiMe4.", "The rates, and the cross sections away from the peak, aren't checked.", "On 240 measured photoelectron bands up to 20 eV, of 50 small closed-shell molecules with no metal (matched in order), G₀W₀ is off by a mean of 0.24 eV (1.6%) and at most 1.0 eV, which passes the limit of 3% that was set beforehand. On 58 measured first bands of closed shells, many with heavy atoms, G₀W₀ is off by a mean of 0.15 eV (1.3%) and at most 0.5 eV, which passes the limit of 3% that was set beforehand. Radicals' aren't checked.", "On 16 measured polarisabilities (of hydrides, halides, three metallocenes and OsO4), ωB97M-V is off by a mean of 0.31 Å³ (3.6%), which passes the limit of 6% that was set beforehand, as do its trends. It had no case like this one, so this counts as unchecked."], "vertical_ionisation_energy_eV": {"ωB97M-V": 8.61, "PBE0-D3(BJ)": 8.51, "r²SCAN-D4": 8.4, "B2GP-PLYP-D3(BJ)": 8.54, "CCSD(T)": 8.6}, "Hartree–Fock_orbitals_[binding_eV,kinetic_eV,electrons]": [[8.6, 15.1, 2, "moved to the ionisation energy"], [11.7, 35.8, 2], [12.0, 24.7, 2], [12.9, 21.1, 2], [13.4, 23.2, 2], [15.5, 28.8, 2], [18.7, 35.1, 2], [21.7, 17.8, 2], [29.3, 15.4, 2], [31.8, 45.4, 2], [424.0, 601.9, 2]], "BEB_cross_section_Å²": {"10 eV": 0.399, "12 eV": 0.972, "15 eV": 2.48, "20 eV": 4.95, "30 eV": 8.08, "50 eV": 10.3, "70 eV": 10.5, "100 eV": 9.94, "200 eV": 7.55, "500 eV": 4.28, "1000 eV": 2.56}, "its_peak": {"eV": 64, "Å²": 10.6}, "BEB_rate_coefficient_for_Maxwellian_electrons_m³_per_s": {"kT = 2 eV": {"value": 5.4e-16, "with_the_methods'_highest_and_lowest_ionisation_energies": [5.4e-16, 6e-16]}, "kT = 3 eV": {"value": 3.5e-15, "with_the_methods'_highest_and_lowest_ionisation_energies": [3.5e-15, 3.8e-15]}, "kT = 5 eV": {"value": 1.9e-14, "with_the_methods'_highest_and_lowest_ionisation_energies": [1.9e-14, 2e-14]}, "kT = 10 eV": {"value": 8.5e-14, "with_the_methods'_highest_and_lowest_ionisation_energies": [8.5e-14, 8.8e-14]}}, "on_G₀W₀'s_levels": {"G₀W₀_levels_[binding_eV,kinetic_eV,electrons,make-up]": [[8.5, 15.9, 2, "83% Te 5p"], [10.7, 38.1, 2, "66% N 2p, 31% Cl 3p"], [11.5, 25.8, 2, "68% Cl 3p"], [12.0, 20.8, 2, "85% Cl 3p"], [12.7, 21.8, 2, "39% Cl 3p, 31% Te 5p"], [14.5, 29.1, 2, "39% N 2p, 27% Cl 3p"], [17.4, 35.6, 2, "65% N 2p, 30% H 1s"], [19.8, 18.3, 2, "58% Te 5s, 20% N 2p"], [24.9, 16.7, 2, "80% Cl 3s"], [27.4, 44.2, 2, "56% N 2s, 24% H 1s"], [392.7, 601.4, 2, "100% N 1s", "DFT's"]], "BEB_cross_section_Å²": {"10 eV": 0.454, "12 eV": 1.2, "15 eV": 3.04, "20 eV": 5.77, "30 eV": 9.22, "50 eV": 11.5, "70 eV": 11.7, "100 eV": 11.0, "200 eV": 8.26, "500 eV": 4.65, "1000 eV": 2.77}, "its_peak": {"eV": 62, "Å²": 11.7}, "BEB_rate_coefficient_for_Maxwellian_electrons_m³_per_s": {"kT = 2 eV": 6.5e-16, "kT = 3 eV": 4.2e-15, "kT = 5 eV": 2.2e-14, "kT = 10 eV": 9.8e-14}, "agreement": "Its first level, at 8.46 eV, is 2% below ωB97M-V's vertical ionisation energy without its spin–orbit shift. Its peak is 11% above that on Hartree–Fock's levels, and its rate at kT = 3 eV is 20% above theirs."}, "in_ωB97M-V": {"dipole_moment_D": 1.84, "mean_polarisability_Å³": 9.6}, "atoms_in_ωB97X-D3(BJ)_Å": "Te 0.000 0.000 0.000; Cl -2.092 0.946 -0.493; N 0.165 0.399 1.919; H 0.249 1.377 2.155; H -0.491 -0.076 2.521", "run_times": ["ωB97X-D3(BJ) relaxations of a neutral species, with its vibrations, and its single points in four functionals and with spin–orbit coupling, and its ions at that structure, its Hartree–Fock orbitals and its dipole in small fields, in PySCF (5 atoms): 230 s on 4 vCPUs (AMD EPYC).", "ωB97X-D3(BJ) single points of a neutral and its cation, with the neutral's Hartree–Fock orbitals and G0W0 levels, in PySCF (5 atoms): 38 s on 4 vCPUs (Intel Xeon)."]}